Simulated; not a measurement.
{"formula": "Ti3V3Au2", "space_group": "Pmm2", "property": "orbital make-up of the electronic states", "method": {"name": "r²SCAN, with Löwdin's projections of the states", "program": "our DFT code", "known_error": "In our tests on 61 crystals, our DFT code and VASP agreed within 0.05 eV on a centre and 1 point on a share nine times in ten, but another choice of orbitals often changes a share by 10 to 60% of itself, and typically moves a centre by 0.1 eV, or by 0.3 for an early metal's d and 0.7 for a metal's p."}, "notes": ["Our DFT code projects the states on free atoms' orbitals, made orthogonal by Löwdin's method, and our own script averages over energy, so counts and shares are approximate.", "A shell's centre is the mean energy of the middle 80% of its filled states, over all its element's atoms, and its marks are the means around their 10% and 90% points. Its count includes its share of the bonds, so a formally empty shell has one too.", "Energies are from the Fermi level, and states are counted down to −12 eV, or −17 for Ti 3d and V 3d. A shell may have gaps between its marks, so its centre is a mean and needn't be a level. Weight in a distant band can pull a mark far out, and the centre too.", "Densities of states are of both spins, and are converged to about 5%, except beside narrow peaks and in dips. Those at the Fermi level are averaged over about 0.1 eV, so beside a steep edge they take in its tail.", "The rest of the states lies in shells that aren't named, such as most elements' outer s, or in no orbital, as between the atoms. Most metals' empty p shells aren't projected on, so their neighbours' counts and shares take in part of that weight.", "These states are calculated without spin–orbit coupling, which would split Au 5d.", "The remaining notes are on the crystal's structure and ground state.", "r²SCAN can give a metal moments that are too large, or that the real one lacks, and can choose the wrong order.", "r²SCAN's large moments on V made several metals' volumes over 5% too large in our tests."], "caution": "The crystal's structure or ground state is in some doubt; see the notes after the results.", "structure": {"cell": {"a": 4.985, "b": 5.001, "c": 4.987}, "sites": [["Ti", "1a", 0, 0, 0], ["Ti", "2h", 0.5, 0.2492, 0.2608], ["V", "1a", 0, 0, 0.4992], ["V", "2f", 0.2494, 0.5, 0.7463], ["Au", "1b", 0, 0.5, 0.2493], ["Au", "1c", 0.5, 0, 0.7585]], "relaxed_in": "r²SCAN", "starting_structure": "a calculated one from the Open Quantum Materials Database"}, "values": {"filled_shells": {"Ti 3d": {"electrons_per_atom": 3.0, "centre_eV": -1.41, "lower_mark_eV": -4.8, "upper_mark_eV": -0.3}, "V 3d": {"electrons_per_atom": 4.0, "centre_eV": -1.28, "lower_mark_eV": -3.9, "upper_mark_eV": -0.4}, "Au 5d": {"electrons_per_atom": 9.4, "centre_eV": -5.69, "lower_mark_eV": -6.1, "upper_mark_eV": -4.8}}, "states_at_the_fermi_level_per_eV_per_atom": 0.72, "mean_states_per_eV_per_atom_in_ranges_from_the_fermi_level": {"−1.5 to 0 eV": 1.39, "−0.3 to 0 eV": 0.87, "0 to 0.3 eV": 0.75, "0 to 1.5 eV": 0.97}, "shares_at_the_fermi_level_percent": {"V 3d": 46, "Ti 3d": 39, "Au 5d": 4, "the rest": 11}, "states_at_the_fermi_level_per_eV_per_atom_of_its_element": {"Ti 3d": 0.76, "V 3d": 0.88, "Au 5d": 0.1}}, "ground_state": {"method": "r²SCAN", "program": "our DFT code", "energy_above_hull_meV_per_atom": 6, "magnetic_order": "ferrimagnetic", "kind_of_order_is_decided_in_this_method": false}, "notes_on_the_results": {"notes": ["Within 1.5 eV of the Fermi level the density of states, per eV and atom and averaged over about 0.1 eV, is highest (1.84) at −1.20 eV. It stays above half of that from −1.78 to −0.18 eV, which reaches beyond those 1.5 eV. Within 1.5 eV of the Fermi level it is lowest (0.70) at the upper end of that range.", "The remaining notes are on the crystal's structure and ground state.", "The magnetic order is undecided, since most of the net moment is that of V spins, alone or in chains or layers, on which the other spins' couplings largely cancel, and no order was obtained that differs only in that these alternate."]}, "run_times": {"this_property": ["Our DFT code, r²SCAN single point with density of states (8 atoms, 7×7×7 k-mesh, 13×13×13 k-mesh for the density of states, spin-polarised): 3.1 min on 16 vCPUs (Intel Xeon)."]}}